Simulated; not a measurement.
{"formula": "Na3YCl6", "space_group": "P2_1/c", "property": "infrared spectrum", "method": {"name": "r²SCAN+rVV10, from the harmonic vibrations at Γ and the Born charges, with the response to a field in r²SCAN", "program": "dft", "known_error": "In our tests of r²SCAN on 200 measured infrared and Raman lines of 41 crystals, half of the frequencies were within 1.6% and nine in ten within 7%, soft ones worst, but no intensity was compared with a measurement."}, "notes": ["By symmetry, the optical modes are 12Ag + 12Bg, seen in Raman spectra alone; and 17Au + 16Bu, seen in infrared spectra alone.", "Only a few kinds of bond are examined in naming a mode's motion, so it may also stretch others.", "The lines are at their harmonic, transverse frequencies. Stability away from Γ wasn't calculated. Intensities are areas, averaged over directions and for a mole of the formula as it's written. A relative one has the largest as 100, and is null where symmetry forbids the line. Brackets give the direction of the field that is absorbed. Only the main shares of the kinetic energy are given.", "The remaining notes are on the crystal's structure and ground state.", "The gap of a halide in r²SCAN+rVV10 is typically 25 to 35% too narrow, by our tests."], "caution": "Some of these results are doubtful; see the notes after them.", "structure": {"cell": {"a": 6.705, "b": 7.228, "c": 11.946, "beta": 122.89}, "sites": [["Na", "2a", 0, 0, 0], ["Na", "4e", 0.2081, 0.0877, 0.7419], ["Y", "2d", 0.5, 0, 0.5], ["Cl", "4e", 0.1112, 0.1802, 0.4311], ["Cl", "4e", 0.2514, 0.6915, 0.4204], ["Cl", "4e", 0.4051, 0.063, 0.2575]], "relaxed_in": "r²SCAN+rVV10", "starting_structure": "a measured one from the Crystallography Open Database"}, "values": {"infrared_active_lines": 33, "strongest_line_cm-1": 256, "its_intensity_km_per_mol": 277, "total_intensity_km_per_mol": 1659, "highest_polar_longitudinal_frequency_cm-1": 318, "lines": [{"frequency_cm-1": 18, "symmetry": "Bu (⊥ b)", "relative_intensity": 24, "raman_active": false, "kinetic_energy": "Cl 67%, Na 20%"}, {"frequency_cm-1": 34, "symmetry": "Au (∥ b)", "relative_intensity": 1, "raman_active": false, "kinetic_energy": "Cl 71%, Y 19%", "motion": "shifts YCl₆ groups"}, {"frequency_cm-1": 52, "symmetry": "Ag", "relative_intensity": null, "raman_active": true, "kinetic_energy": "Cl 67%, Na 33%", "motion": "turns YCl₆ groups"}, {"frequency_cm-1": 58, "symmetry": "Bg", "relative_intensity": null, "raman_active": true, "kinetic_energy": "Cl 87%", "motion": "turns YCl₆ groups"}, {"frequency_cm-1": 67, "symmetry": "Au (∥ b)", "relative_intensity": 3, "raman_active": false, "kinetic_energy": "Cl 46%, Na 38%, Y 15%"}, {"frequency_cm-1": 68, "symmetry": "Au (∥ b)", "relative_intensity": 0, "raman_active": false, "kinetic_energy": "Cl 59%, Y 28%", "motion": "bends YCl₆ groups"}, {"frequency_cm-1": 70, "symmetry": "Bu (⊥ b)", "relative_intensity": 8, "raman_active": false, "kinetic_energy": "Cl 41%, Y 31%, Na 29%"}, {"frequency_cm-1": 72, "symmetry": "Ag", "relative_intensity": null, "raman_active": true, "kinetic_energy": "Cl 92%", "motion": "turns YCl₆ groups"}, {"frequency_cm-1": 76, "symmetry": "Au (∥ b)", "relative_intensity": 5, "raman_active": false, "kinetic_energy": "Cl 66%, Y 18%, Na 16%", "motion": "bends YCl₆ groups"}, {"frequency_cm-1": 84, "symmetry": "Bg", "relative_intensity": null, "raman_active": true, "kinetic_energy": "Cl 71%, Na 29%", "motion": "turns YCl₆ groups"}, {"frequency_cm-1": 87, "symmetry": "Ag", "relative_intensity": null, "raman_active": true, "kinetic_energy": "Na 61%, Cl 39%"}, {"frequency_cm-1": 87, "symmetry": "Bu (⊥ b)", "relative_intensity": 2, "raman_active": false, "kinetic_energy": "Cl 48%, Na 42%", "motion": "bends YCl₆ groups"}, {"frequency_cm-1": 90, "symmetry": "Au (∥ b)", "relative_intensity": 0, "raman_active": false, "kinetic_energy": "Na 59%, Cl 34%"}, {"frequency_cm-1": 92, "symmetry": "Bu (⊥ b)", "relative_intensity": 28, "raman_active": false, "kinetic_energy": "Cl 70%, Na 28%", "motion": "bends YCl₆ groups"}, {"frequency_cm-1": 96, "symmetry": "Au (∥ b)", "relative_intensity": 1, "raman_active": false, "kinetic_energy": "Cl 59%, Na 25%, Y 16%", "motion": "bends YCl₆ groups"}, {"frequency_cm-1": 96, "symmetry": "Bg", "relative_intensity": null, "raman_active": true, "kinetic_energy": "Cl 76%, Na 24%", "motion": "turns YCl₆ groups"}, {"frequency_cm-1": 102, "symmetry": "Ag", "relative_intensity": null, "raman_active": true, "kinetic_energy": "Cl 80%, Na 20%", "motion": "turns YCl₆ groups"}, {"frequency_cm-1": 103, "symmetry": "Bu (⊥ b)", "relative_intensity": 21, "raman_active": false, "kinetic_energy": "Cl 45%, Na 33%, Y 22%", "motion": "bends YCl₆ groups"}, {"frequency_cm-1": 108, "symmetry": "Bg", "relative_intensity": null, "raman_active": true, "kinetic_energy": "Cl 66%, Na 34%"}, {"frequency_cm-1": 110, "symmetry": "Au (∥ b)", "relative_intensity": 2, "raman_active": false, "kinetic_energy": "Cl 55%, Na 43%"}, {"frequency_cm-1": 112, "symmetry": "Bu (⊥ b)", "relative_intensity": 3, "raman_active": false, "kinetic_energy": "Cl 46%, Na 38%, Y 16%", "motion": "bends YCl₆ groups"}, {"frequency_cm-1": 113, "symmetry": "Au (∥ b)", "relative_intensity": 0, "raman_active": false, "kinetic_energy": "Cl 42%, Na 34%, Y 23%", "motion": "bends YCl₆ groups"}, {"frequency_cm-1": 116, "symmetry": "Ag", "relative_intensity": null, "raman_active": true, "kinetic_energy": "Cl 55%, Na 45%"}, {"frequency_cm-1": 124, "symmetry": "Bg", "relative_intensity": null, "raman_active": true, "kinetic_energy": "Cl 61%, Na 39%"}, {"frequency_cm-1": 127, "symmetry": "Bu (⊥ b)", "relative_intensity": 24, "raman_active": false, "kinetic_energy": "Cl 59%, Na 27%", "motion": "bends YCl₆ groups"}, {"frequency_cm-1": 129, "symmetry": "Au (∥ b)", "relative_intensity": 0, "raman_active": false, "kinetic_energy": "Cl 57%, Na 33%", "motion": "bends YCl₆ groups"}, {"frequency_cm-1": 132, "symmetry": "Bu (⊥ b)", "relative_intensity": 25, "raman_active": false, "kinetic_energy": "Na 47%, Cl 41%"}, {"frequency_cm-1": 137, "symmetry": "Ag", "relative_intensity": null, "raman_active": true, "kinetic_energy": "Na 57%, Cl 43%"}, {"frequency_cm-1": 141, "symmetry": "Bg", "relative_intensity": null, "raman_active": true, "kinetic_energy": "Na 52%, Cl 48%"}, {"frequency_cm-1": 148, "symmetry": "Ag", "relative_intensity": null, "raman_active": true, "kinetic_energy": "Cl 93%", "motion": "bends YCl₆ groups"}, {"frequency_cm-1": 152, "symmetry": "Au (∥ b)", "relative_intensity": 5, "raman_active": false, "kinetic_energy": "Cl 61%, Na 39%"}, {"frequency_cm-1": 154, "symmetry": "Bu (⊥ b)", "relative_intensity": 2, "raman_active": false, "kinetic_energy": "Na 60%, Cl 30%"}, {"frequency_cm-1": 156, "symmetry": "Au (∥ b)", "relative_intensity": 31, "raman_active": false, "kinetic_energy": "Na 57%, Cl 33%"}, {"frequency_cm-1": 156, "symmetry": "Bg", "relative_intensity": null, "raman_active": true, "kinetic_energy": "Cl 63%, Na 37%"}, {"frequency_cm-1": 159, "symmetry": "Ag", "relative_intensity": null, "raman_active": true, "kinetic_energy": "Cl 90%", "motion": "bends YCl₆ groups"}, {"frequency_cm-1": 163, "symmetry": "Bg", "relative_intensity": null, "raman_active": true, "kinetic_energy": "Cl 87%", "motion": "bends YCl₆ groups"}, {"frequency_cm-1": 165, "symmetry": "Bu (⊥ b)", "relative_intensity": 15, "raman_active": false, "kinetic_energy": "Cl 80%, Na 18%", "motion": "bends YCl₆ groups"}, {"frequency_cm-1": 180, "symmetry": "Ag", "relative_intensity": null, "raman_active": true, "kinetic_energy": "Na 57%, Cl 43%"}, {"frequency_cm-1": 185, "symmetry": "Bu (⊥ b)", "relative_intensity": 38, "raman_active": false, "kinetic_energy": "Na 64%, Cl 35%"}, {"frequency_cm-1": 186, "symmetry": "Au (∥ b)", "relative_intensity": 36, "raman_active": false, "kinetic_energy": "Na 65%, Cl 33%"}, {"frequency_cm-1": 188, "symmetry": "Bg", "relative_intensity": null, "raman_active": true, "kinetic_energy": "Na 52%, Cl 48%"}, {"frequency_cm-1": 205, "symmetry": "Bu (⊥ b)", "relative_intensity": 27, "raman_active": false, "kinetic_energy": "Na 73%, Cl 15%"}, {"frequency_cm-1": 206, "symmetry": "Au (∥ b)", "relative_intensity": 0, "raman_active": false, "kinetic_energy": "Na 73%, Cl 19%"}, {"frequency_cm-1": 217, "symmetry": "Ag", "relative_intensity": null, "raman_active": true, "kinetic_energy": "Cl 100%", "motion": "stretches Y–Cl antisymmetrically"}, {"frequency_cm-1": 218, "symmetry": "Bu (⊥ b)", "relative_intensity": 3, "raman_active": false, "kinetic_energy": "Na 72%, Cl 19%"}, {"frequency_cm-1": 222, "symmetry": "Au (∥ b)", "relative_intensity": 2, "raman_active": false, "kinetic_energy": "Na 67%, Cl 24%"}, {"frequency_cm-1": 227, "symmetry": "Ag", "relative_intensity": null, "raman_active": true, "kinetic_energy": "Cl 99%", "motion": "stretches Y–Cl antisymmetrically"}, {"frequency_cm-1": 230, "symmetry": "Bg", "relative_intensity": null, "raman_active": true, "kinetic_energy": "Cl 99%", "motion": "stretches Y–Cl antisymmetrically"}, {"frequency_cm-1": 241, "symmetry": "Bg", "relative_intensity": null, "raman_active": true, "kinetic_energy": "Cl 94%", "motion": "stretches Y–Cl antisymmetrically"}, {"frequency_cm-1": 246, "symmetry": "Bu (⊥ b)", "relative_intensity": 75, "raman_active": false, "kinetic_energy": "Cl 64%, Y 33%", "motion": "stretches Y–Cl antisymmetrically"}, {"frequency_cm-1": 256, "symmetry": "Au (∥ b)", "relative_intensity": 100, "raman_active": false, "kinetic_energy": "Cl 63%, Y 34%", "motion": "stretches Y–Cl antisymmetrically"}, {"frequency_cm-1": 260, "symmetry": "Bu (⊥ b)", "relative_intensity": 49, "raman_active": false, "kinetic_energy": "Cl 64%, Y 33%", "motion": "stretches Y–Cl antisymmetrically"}, {"frequency_cm-1": 263, "symmetry": "Au (∥ b)", "relative_intensity": 13, "raman_active": false, "kinetic_energy": "Cl 57%, Y 38%", "motion": "stretches Y–Cl antisymmetrically"}, {"frequency_cm-1": 274, "symmetry": "Bg", "relative_intensity": null, "raman_active": true, "kinetic_energy": "Cl 99%", "motion": "stretches Y–Cl symmetrically"}, {"frequency_cm-1": 274, "symmetry": "Ag", "relative_intensity": null, "raman_active": true, "kinetic_energy": "Cl 100%", "motion": "stretches Y–Cl symmetrically"}, {"frequency_cm-1": 278, "symmetry": "Bu (⊥ b)", "relative_intensity": 47, "raman_active": false, "kinetic_energy": "Cl 60%, Y 35%", "motion": "stretches Y–Cl antisymmetrically"}, {"frequency_cm-1": 280, "symmetry": "Au (∥ b)", "relative_intensity": 4, "raman_active": false, "kinetic_energy": "Cl 62%, Y 37%", "motion": "stretches Y–Cl antisymmetrically"}]}, "ground_state": {"method": "r²SCAN+rVV10", "program": "dft", "energy_above_hull_meV_per_atom": 5, "magnetic_order": "none"}, "notes_on_the_results": {"notes": ["The Born charges, as means over directions and each element's atoms, are 1.16 for Na, 3.43 for Y and −1.15 for Cl. A line's dipole needn't follow from the mean Born charges, since their principal values run from −1.85 to −0.75 for Cl.", "The polar mode at 18 cm⁻¹ is so soft that a small error in the forces would move it far.", "The lowest vibration at Γ, at 18 cm⁻¹, is too near zero to tell whether the crystal would distort."]}, "run_times": {"this_property": ["r²SCAN+rVV10 finite-difference Γ-point phonons with their ground state (20 atoms, 24 k-points): 2.1 min on 16 vCPUs (Intel Xeon).", "r²SCAN DFPT permittivity and Born charges with their ground state (20 atoms, 24 k-points, further k-points of its own for the field's response): 14 s on 16 vCPUs (AMD EPYC).", "Together these used 37 vCPU-minutes."]}}